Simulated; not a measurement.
{"formula": "MgMnV2O6", "space_group": "Cm", "property": "electric field gradients and quadrupole couplings", "method": {"name": "r²SCAN+U (U = 1.7 eV on Mn and 1 eV on V)", "program": "dft", "known_error": "In our tests on 74 crystals, none a known magnet or with a U, 83 quadrupole couplings lay typically 10% from the measured ones, but small ones can be far off, and in four salts with nearly degenerate d orbitals Fe's Mössbauer splittings were mostly 1.6 to 3 times too large."}, "notes": ["The gradients are for atoms at rest. Vzz is the tensor's principal value of largest size. A coupling is the size of eQVzz/h, for the isotope's tabulated quadrupole moment Q (Stone, IAEA, INDC(NDS)-0833, 2021). A site's number counts its element's sites in the structure's order.", "The gradients are those of the magnetic state, whose order, uneven filling of the orbitals or slight distortion can give a site a gradient or an asymmetry that the structure's symmetry forbids. Where it makes a site's atoms differ, the largest is given. An NQR line leaves out the hyperfine field of that order, which would split it.", "The remaining notes are on the crystal's structure and ground state.", "In our tests on oxides, the gap in r²SCAN with a U missed measured ones by 0.5 eV on average, and was about as often too wide as too narrow.", "r²SCAN+U can choose the wrong magnetic order, or give one to a crystal that really has none."], "caution": "Some of these results are doubtful; see the notes after them.", "structure": {"cell": {"a": 10.878, "b": 3.762, "c": 7.448, "beta": 109.48}, "sites": [["Mg", "2a", 0, 0, 0], ["Mn", "2a", 0.3475, 0, 0.6882], ["V", "2a", 0.3521, 0, 0.1777], ["V", "2a", 0.9948, 0, 0.4987], ["O", "2a", 0.155, 0, 0.5675], ["O", "2a", 0.1912, 0, 0.0999], ["O", "2a", 0.4329, 0, 0.4532], ["O", "2a", 0.4302, 0, -0.0127], ["O", "2a", 0.9144, 0, 0.2217], ["O", "2a", 0.9314, 0, 0.7068]], "relaxed_in": "r²SCAN+U (U = 1.7 eV on Mn and 1 eV on V)", "starting_structure": "a calculated one from the Materials Project"}, "values": {"sites": {"Mg": {"Vzz_1e21_V_per_m2": -1.17, "asymmetry": 0.62, "isotope": "25Mg", "quadrupole_coupling_size_MHz": 5.62, "highest_NQR_line_MHz": 1.58}, "Mn": {"Vzz_1e21_V_per_m2": 3.37, "asymmetry": 0.41, "isotope": "55Mn", "quadrupole_coupling_size_MHz": 26.9, "highest_NQR_line_MHz": 7.82}, "V1": {"Vzz_1e21_V_per_m2": 6.55, "asymmetry": 0.75, "Vzz_axis": "towards a neighbouring O", "isotope": "51V", "quadrupole_coupling_size_MHz": 8.24, "highest_NQR_line_MHz": 1.66}, "V2": {"Vzz_1e21_V_per_m2": 7.59, "asymmetry": 0.64, "Vzz_axis": "towards a neighbouring O", "isotope": "51V", "quadrupole_coupling_size_MHz": 9.54, "highest_NQR_line_MHz": 1.96}, "O1": {"Vzz_1e21_V_per_m2": -1.77, "asymmetry": 0.93, "isotope": "17O", "quadrupole_coupling_size_MHz": 1.1, "highest_NQR_line_MHz": 0.293}, "O2": {"Vzz_1e21_V_per_m2": -1.41, "asymmetry": 0.14, "isotope": "17O", "quadrupole_coupling_size_MHz": 0.872, "highest_NQR_line_MHz": 0.26}, "O3": {"Vzz_1e21_V_per_m2": -2.02, "asymmetry": 0.96, "isotope": "17O", "quadrupole_coupling_size_MHz": 1.25, "highest_NQR_line_MHz": 0.333}, "O4": {"Vzz_1e21_V_per_m2": -3.79, "asymmetry": 0.7, "isotope": "17O", "quadrupole_coupling_size_MHz": 2.35, "highest_NQR_line_MHz": 0.653}, "O5": {"Vzz_1e21_V_per_m2": -2.62, "asymmetry": 0.72, "isotope": "17O", "quadrupole_coupling_size_MHz": 1.62, "highest_NQR_line_MHz": 0.449}, "O6": {"Vzz_1e21_V_per_m2": 2.22, "asymmetry": 0.3, "isotope": "17O", "quadrupole_coupling_size_MHz": 1.37, "highest_NQR_line_MHz": 0.405}}}, "ground_state": {"method": "r²SCAN+U", "program": "dft", "energy_above_hull_meV_per_atom": 36, "magnetic_order": "antiferromagnetic"}, "notes_on_the_results": {"notes": ["By Löwdin's projections, V1's d orbitals hold 3.26 electrons, and dxy + dx²−y² − (dxz + dyz)/2 − dz² is +0.42, with z along the axis of Vzz; V2's d orbitals hold 3.25 electrons, and dxy + dx²−y² − (dxz + dyz)/2 − dz² is +0.41, with z along the axis of Vzz. These counts move charge from anions to cations, so they compare only between sites with like neighbours, and to about 0.03 electron. A positive imbalance makes Vzz more positive, but uneven p orbitals, which aren't counted, often outweigh it.", "Where the asymmetry is near 1, Vzz's sign and axis say little.", "The remaining notes are on the crystal's structure and ground state.", "The crystal's relaxation moved far from the starting structure.", "The electrons with a U may settle in several states, and this is the lowest that a search found in this cell."]}, "run_times": {"this_property": ["r²SCAN+U single point with electric field gradients (20 atoms, 150 k-points, spin-polarised): 40 s on 16 vCPUs (AMD EPYC).", "r²SCAN+U single point (20 atoms, 150 k-points, spin-polarised): 84 s on 16 vCPUs (Intel Xeon).", "Together these used 33 vCPU-minutes."]}}